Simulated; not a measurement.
{"formula": "Ba9Pt2Au4", "space_group": "P-3c1", "property": "relaxed structure and formation energy", "method": {"name": "r²SCAN", "program": "our DFT code", "known_error": "On alloys and other crystals with few anions or none in our tests, it missed measured formation enthalpies by 0.05 eV per atom and volumes by 1.5% on average. Its competing phases and elements may have used any of our builds. Put on one zero, their energies agreed within 0.13 meV per atom in nine of ten, but about one magnetic run in fifty ended in another state."}, "notes": ["A learned potential took the relaxation's first steps, and DFT finished it. No distortion of lower symmetry was looked for, except any that an order of spins or orbitals brings, so the crystal may be unstable against one.", "The values with spin–orbit coupling rest on a further run, with no atom moved. All the others leave it out. In our tests on six compounds, our DFT code and VASP differed by 0.01 eV per atom on average in the coupling's effect on the formation energy.", "The hull is built from a list of measured and predicted phases of these elements, in the same method. Most of those were relaxed by a learned potential and then loosely by DFT, which in a few left the potential's cell as it was.", "In our tests the cohesive energies of 22 transition metals missed by 0.4 eV per atom on average, and a compound carries its elements' errors in proportion.", "The states at the Fermi level are averaged over about 0.1 eV.", "A label such as Ba1 counts that element's sites, in the structure's order.", "The formation energy is relative to bcc Ba, fcc Pt and fcc Au.", "Our list of phases has no other structure of this formula, so none was compared."], "values": {"formation_energy_eV_per_atom": -0.695, "energy_above_hull_meV_per_atom": 25, "cohesive_energy_eV_per_atom": 3.59, "band_gap_eV": 0.0, "states_at_fermi_level_per_eV_per_atom": 0.6, "unenhanced_sommerfeld_coefficient_mJ_per_K2_per_mol_of_atoms": 1.4, "density_g_per_cm3": 6.3, "volume_Å3_per_atom": 42.39, "magnetic_order": "none", "formation_energy_with_spin_orbit_eV_per_atom": -0.667, "band_gap_with_spin_orbit_eV": 0.0, "states_at_fermi_level_with_spin_orbit_per_eV_per_atom": 0.63, "dimensions_of_bonding": 3, "is_polar": false, "nearest_neighbours_Å": {"Ba–Pt": 3.13, "Ba–Au": 3.3}, "neighbours": {"Ba1": "2 Pt at 3.18 Å and 2 Au at 3.32 Å", "Ba2": "1 Pt at 3.13 Å and 3 Au (1 at 3.30, 1 at 3.32 and 1 at 3.34 Å)", "Pt": "6 Ba (3 at 3.13 and 3 at 3.18 Å) [octahedron, angles 83 to 94°]", "Au1": "6 Ba (3 at 3.30 and 3 at 3.32 Å) [octahedron, angles 85 to 95°]", "Au2": "6 Ba (3 at 3.32 and 3 at 3.34 Å) [octahedron]"}, "shortest_distances_of_other_pairs_Å": {"Au–Au": 3.99}, "lowest_mixture_of_other_formulas": [{"formula": "BaAu", "space_group": "Pnma", "share_of_atoms": 0.533, "formation_energy_eV_per_atom": -0.789, "structure_is_from": "the Materials Project"}, {"formula": "Ba3Pt", "space_group": "R-3", "share_of_atoms": 0.267, "formation_energy_eV_per_atom": -0.579, "structure_is_from": "our own calculations"}, {"formula": "Ba2Pt", "space_group": "R-3m", "share_of_atoms": 0.2, "formation_energy_eV_per_atom": -0.723, "structure_is_from": "Alexandria"}], "energy_above_that_mixture_meV_per_atom": 25}, "structure": {"cell": {"a": 8.054, "c": 22.638}, "sites": [["Ba", "6f", 0.3034, 0, 0.25], ["Ba", "12g", 0.0095, 0.3324, 0.5855], ["Pt", "4c", 0, 0, 0.1601], ["Au", "4d", "1/3", "2/3", 0.1724], ["Au", "4d", "1/3", "2/3", 0.496]], "relaxed_in": "r²SCAN", "before_relaxation": {"source": "a calculated one from the Alexandria database", "space_group": "P-3c1", "cell": {"a": 8.127, "c": 22.782}, "sites": [["Ba", "6f", 0.3067, 0, 0.25], ["Ba", "12g", 0.0058, 0.3294, 0.5855], ["Pt", "4c", 0, 0, 0.1613], ["Au", "4d", "1/3", "2/3", 0.1707], ["Au", "4d", "1/3", "2/3", 0.4977]]}}, "notes_on_the_results": {"notes": ["No lower state came from starting with parallel spins."]}, "run_times": {"relaxation_and_ground_state": ["The learned potential PET-MAD, first guess at the structure, which DFT may not use (30 atoms): 8 s on 4 vCPUs (AMD EPYC).", "Our DFT code, r²SCAN single point (30 atoms, 9 k-points, spin-polarised): 86 s on 4 vCPUs (Intel Xeon).", "Our DFT code, r²SCAN single point, 3 runs (30 atoms, 36 k-points, light settings): from 13 s to 26 s (spin-polarised) on 16 vCPUs (Intel Xeon), summing to 57 s.", "Our DFT code, r²SCAN relaxation, 2 runs (30 atoms): 33 s (72 k-points, 2 steps) and 72 s (50 k-points, 5 steps) on 16 vCPUs (Intel Xeon).", "Our DFT code, r²SCAN single point with band energies (30 atoms, 50 k-points, bands at 48 k-points): 25 s on 16 vCPUs (AMD EPYC).", "Our DFT code, r²SCAN single point with density of states (30 atoms, 36 k-points, 288-point k-mesh for the density of states): 19 s on 16 vCPUs (AMD EPYC).", "Our DFT code, r²SCAN+SOC single point with density of states (30 atoms, 36 k-points, 288-point k-mesh for the density of states): 3.2 min on 16 vCPUs (Intel Xeon).", "Together these used 1.9 vCPU-hours."]}}